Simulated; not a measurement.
{"formula": "In2CrF6", "space_group": "P-1", "property": "altermagnetism and spin splitting", "method": {"name": "r²SCAN+U (U = 1 eV on Cr)", "program": "dft", "known_error": "Its classing of a given order agreed with a second analysis for all 137 antiferromagnets in our tests, so it is as sure as the calculated order and structure."}, "notes": ["These values belong to the calculated collinear order, which may well not be the real one, and another order would have others.", "In the calculated order, spins are opposed in half of the Cr–Cr pairs at 5.02 Å and in all at 5.65 Å. The real crystal's pattern can be another.", "The remaining notes are on the crystal's structure and ground state.", "In our tests on five chlorides and bromides, the gap in r²SCAN with a U was up to 1.5 eV too narrow. We have tested no fluoride, whose gap may be several eV too narrow.", "r²SCAN+U can choose the wrong magnetic order, or give one to a crystal that really has none."], "values": {"is_altermagnet": false, "largest_spin_moment_within_a_sphere_μB": 3.07}, "structure": {"cell": {"a": 5.016, "b": 5.027, "c": 5.645, "alpha": 74.39, "beta": 66.84, "gamma": 85.98}, "sites": [["In", "2i", 0.3915, 0.4189, 0.3446], ["Cr", "1a", 0, 0, 0], ["F", "2i", 0.042, 0.7626, 0.338], ["F", "2i", 0.2482, 0.3769, 0.0551], ["F", "2i", 0.3924, 0.9431, 0.7628]], "relaxed_in": "r²SCAN+U (U = 1 eV on Cr)", "starting_structure": "a calculated one from the Alexandria database"}, "ground_state": {"method": "r²SCAN+U", "program": "dft", "energy_above_hull_meV_per_atom": 32, "magnetic_order": "antiferromagnetic"}, "notes_on_the_results": {"notes": ["It isn't an altermagnet, since a translation takes one spin's atoms to the other's, which makes the two spins' bands the same at every k-point. None of the orders that were searched is one."]}}